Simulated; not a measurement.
{"formula": "InTe", "space_group": "Fm-3m", "property": "core-level shift in X-ray photoemission", "of": {"line": "In 3d", "reference": "indium, in space group 139"}, "method": {"name": "r²SCAN without spin–orbit coupling, with a core electron lifted to the Fermi level on one atom in a supercell of 32 atoms, and the valence electrons relaxed (ΔSCF). Our own script subtracts the reference crystal's result", "program": "VASP 6.6.1", "known_error": "In our tests on 43 lines of metals it missed the measured shifts by 0.3 eV on average, and Pd's and Pt's in intermetallics were about 0.6 too high."}, "notes": ["A positive shift is a higher binding energy than the reference's. The initial-state part is from the level's depth in the ground state, and the screening part is positive where the hole is screened less well than in the reference. Satellites, vibrations and surfaces are left out.", "The level's depth is from the crystal's own cell, and the screening part from two runs of the supercell with the same settings, with the hole and without. There the hole's atom is a species of its own, and the others may have softer PAW files.", "The reference was calculated at its measured structure.", "The remaining notes are on the crystal's structure and ground state.", "The measured crystal that matches it was made under high pressure, and may be only metastable at normal pressure.", "A real form can lie above another if it is made at high pressure or temperature. DFT can also misrank two forms, as r²SCAN puts rutile above anatase, and hcp Co above bcc."], "caution": "The crystal's structure or ground state is in some doubt; see the notes after the results.", "values": {"binding_energy_from_the_fermi_level_eV": 444.16, "binding_energy_shift_eV": 0.26, "initial_state_part_eV": 0.19, "screening_part_eV": 0.08, "counted_from": "the Fermi level", "reference_counted_from": "the Fermi level"}, "structure": {"cell": {"a": 6.19}, "sites": [["In", "4a", 0, 0, 0], ["Te", "4b", 0.5, 0.5, 0.5]], "relaxed_in": "r²SCAN+rVV10", "starting_structure": "a measured one from the Crystallography Open Database"}, "ground_state": {"method": "r²SCAN+rVV10", "program": "our DFT code", "energy_above_hull_meV_per_atom": 48, "magnetic_order": "none"}, "notes_on_the_results": {"notes": ["The remaining notes are on the crystal's structure and ground state.", "The crystal lies 48 meV per atom above another structure of this formula, one built by analogy with a form of InSe, in space group R3m."]}, "run_times": {"this_property": ["VASP, r²SCAN ground state with its core levels, 2 runs: 16 s (2 atoms, 15×15×15 k-mesh) and 42 s (1 atom, 20×20×20 k-mesh) on 16 vCPUs.", "VASP, r²SCAN ΔSCF core-level binding energy from a ground state and a core-hole run, 2 runs: 2.3 min (32 atoms, 3×3×3 k-mesh) and 4.8 min (27 atoms, 75 k-points) on 16 vCPUs (AMD EPYC).", "Together these used 2.1 vCPU-hours.", "Its runs, timed or not, include those on its reference."]}}